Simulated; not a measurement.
{"formula": "Y2Cu3Zn", "space_group": "Fmmm", "property": "Bader charges", "method": {"name": "r²SCAN, with Bader's analysis of the density", "program": "our DFT code", "known_error": "In our tests on over 100 crystals, our DFT code's and VASP's mean charges of an element differed by 0.01 e in the median, and by about 0.3 e at most, in perchlorates, where our DFT code's match a calculation with all the electrons."}, "notes": ["A Bader charge is not an oxidation state: in a salt it's usually smaller, and in an alloy it also counts how the atoms share the space.", "Our own script averages the atoms' charges, and gives any maximum of the density on a bond between two like atoms of a non-metal or metalloid to those atoms.", "Electrons between the atoms, as in an electride, count as an atom's unless the density has a maximum there."], "caution": "The crystal's structure or ground state is in some doubt; see the notes after the results.", "structure": {"cell": {"a": 7.234, "b": 8.473, "c": 14.653}, "sites": [["Y", "8f", 0.25, 0.25, 0.25], ["Y", "8g", 0.2454, 0, 0], ["Cu", "8i", 0, 0, 0.1659], ["Cu", "16m", 0, 0.2497, 0.0832], ["Zn", "8i", 0, 0, 0.3336]], "relaxed_in": "r²SCAN", "starting_structure": "a calculated one from the Alexandria database"}, "values": {"mean_charges_e": {"Y": 1.69, "Cu": -0.89, "Zn": -0.71}, "mean_basin_volumes_Å3": {"Y": 16.0, "Cu": 20.1, "Zn": 20.2}}, "ground_state": {"method": "r²SCAN", "program": "our DFT code", "energy_above_hull_meV_per_atom": 23, "magnetic_order": "none"}, "notes_on_the_results": {"notes": ["The remaining notes are on the crystal's structure and ground state.", "Another structure of this formula, one from Alexandria in space group Cm, lies 16 meV per atom below the crystal."]}, "run_times": {"this_property": ["Our DFT code, r²SCAN single point with Bader charges (12 atoms, 384 k-points): 70 s on 4 vCPUs (Intel Xeon)."]}}